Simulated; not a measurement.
{"material": "amorphous Nd₀.₇Al₀.₃O₁.₀₉N₀.₂₇ on InGaSb₂", "family": "amorphous insulators on silicon, germanium and other cubic channels", "design": {"channel": "InGaSb2", "host": "Nd", "guest": "Al", "share": 0.3, "nitrogen": 0.2}, "what": "one cell of amorphous Nd₀.₇Al₀.₃O₁.₀₉N₀.₂₇", "formula": "Al13Nd31N12O48", "method": "Quenched from the melt with the learned potential PET-MAD, which also gave the vibrations, and relaxed with its cell in r²SCAN (our DFT code). The gap with vibrations is from one snapshot, so its difference from the gap at rest is noisy. A gap is at Γ. It passes over one filled level for every 20 anions, and up to as many empty ones that are spread over fewer than ten atoms. The optical permittivity is from r²SCAN in VASP.", "check_against_measurements": {"summary": "This method failed its check, against internal photoemission from one group on 12 channels and photoemission from seven groups on silicon. Between channels, a change in the insulator's conduction edge over the channel's valence edge was 0.68 eV off (root mean square), where 0.5 was allowed and predicting no change gives 0.70. A change of insulator was 0.69 eV off for electrons, against 0.64, and 0.87 for holes, against 0.92. Without silica, both were about twice as far off as predicting no change. Against internal photoemission, the conduction edges of insulators other than silica lay 0.5 eV too low on silicon, on average, and 0.5 eV too high on germanium. Barriers for holes were 0.7 eV too high on average, and Al₂O₃'s and HfO₂'s on silicon 0.9 to 2.3 eV too high. Nine of the alloy channels weren't compared, SiGe among them. The channel's gap, which the barrier for electrons subtracts, is unchecked, as are the density, the permittivity and the bonds.", "properties": {}}, "known_limit": "Where our DFT code holds a lanthanide's 4f shell in the core, it uses pslibrary's PAW files with an added f projector. That projector was set by agreement with VASP, so a repeat in VASP isn't wholly independent.", "caveats": ["The learned potential treated Nd as La. DFT has Nd with its 4f shell in the core, so the edges leave out any 4f levels.", "By our own rule, a cell is partly crystallised if its cations' strongest Bragg peak is over half a perfect crystal's. Glassy ones have 0.15 to 0.4 of it, and some lie between.", "The hybrid's gaps of these glasses can miss those of real films by about 2 eV either way. Silica's is 9.9 eV against a measured 8.9 (Afanas'ev and Stesmans, 2000)."], "quench_ps": 14.1, "partly_crystallised": false, "density_g_cm3": 6.011, "optical_permittivity_zz": 4.353, "gap_ev": {"r2scan": 3.053, "hse06": 3.81, "dielectric_dependent_pbe0": 4.382, "dielectric_dependent_pbe0_with_vibrations": 4.181}, "cations": {"Al": {"anions_around": 4.077, "median_bond_angstrom": 1.812}, "Nd": {"anions_around": 6.387, "median_bond_angstrom": 2.442}}, "largest_force_left_ev_angstrom": 0.062, "structure_from_learned_potential": {"lattice_angstrom": [[11.886, 0.0, 0.0], [0.0, 11.886, 0.0], [0.0, 0.0, 11.886]], "sites_fractional": [["O", 0.3325, 0.888, 0.5656], ["Al", 0.7257, 0.1255, 0.0172], ["Nd", 0.1843, 0.867, 0.4242], ["O", 0.6422, 0.4595, 0.8264], ["Al", 0.4459, 0.968, 0.3217], ["Nd", 0.9266, 0.0155, 0.5231], ["O", 0.6602, 0.243, 0.7144], ["Al", 0.5737, 0.3586, 0.7455], ["O", 0.9131, 0.7557, 0.8951], ["O", 0.5077, 0.831, 0.7725], ["Nd", 0.692, 0.9013, 0.2441], ["O", 0.3195, 0.0323, 0.3696], ["N", 0.1669, 0.8943, 0.7682], ["O", 0.3967, 0.2575, 0.1914], ["Nd", 0.5222, 0.6321, 0.8065], ["Nd", 0.0745, 0.4495, 0.7848], ["O", 0.8901, 0.9624, 0.71], ["O", 0.5296, 0.4162, 0.61], ["Nd", 0.0044, 0.7812, 0.7084], ["O", 0.9955, 0.5794, 0.6679], ["O", 0.9885, 0.6343, 0.0916], ["Nd", 0.8216, 0.7299, 0.4697], ["O", 0.2147, 0.2259, 0.7944], ["Nd", 0.7758, 0.6987, 0.038], ["N", 0.7184, 0.8936, 0.4467], ["O", 0.8504, 0.2115, 0.9885], ["O", 0.069, 0.071, 0.9228], ["O", 0.2505, 0.4826, 0.3767], ["O", 0.9868, 0.8284, 0.5062], ["O", 0.6916, 0.6844, 0.8639], ["Nd", 0.0907, 0.554, 0.4918], ["Nd", 0.1389, 0.285, 0.3739], ["Nd", 0.1957, 0.0621, 0.6631], ["O", 0.619, 0.2378, 0.0361], ["O", 0.0338, 0.1647, 0.2049], ["N", 0.95, 0.2936, 0.4434], ["O", 0.623, 0.0017, 0.6339], ["Nd", 0.5362, 0.1026, 0.7769], ["O", 0.1169, 0.0329, 0.4872], ["Nd", 0.5228, 0.84, 0.5494], ["Nd", 0.4279, 0.867, 0.0098], ["O", 0.2321, 0.484, 0.0028], ["O", 0.8934, 0.3483, 0.6837], ["O", 0.1207, 0.6434, 0.8718], ["O", 0.4575, 0.3027, 0.8173], ["Nd", 0.3817, 0.3535, 0.0209], ["Al", 0.6611, 0.0325, 0.4902], ["O", 0.6871, 0.5485, 0.132], ["Nd", 0.8568, 0.2091, 0.2872], ["Nd", 0.2689, 0.0972, 0.1669], ["Al", 0.2561, 0.5875, 0.9002], ["O", 0.3861, 0.1281, 0.623], ["Nd", 0.3205, 0.3385, 0.6595], ["Nd", 0.7446, 0.3926, 0.0015], ["N", 0.5315, 0.0677, 0.4107], ["Nd", 0.2104, 0.5571, 0.1911], ["O", 0.7684, 0.1312, 0.4684], ["O", 0.9297, 0.6101, 0.3368], ["Nd", 0.2946, 0.7623, 0.7059], ["Nd", 0.8082, 0.5508, 0.7288], ["N", 0.7394, 0.5227, 0.5312], ["N", 0.3308, 0.7609, 0.148], ["O", 0.1071, 0.3964, 0.2206], ["N", 0.1053, 0.8421, 0.0238], ["Nd", 0.4254, 0.4009, 0.3461], ["Al", 0.5865, 0.5402, 0.5335], ["O", 0.8101, 0.7346, 0.6615], ["O", 0.4588, 0.0071, 0.1786], ["Al", 0.3964, 0.1219, 0.4728], ["O", 0.3611, 0.6908, 0.9071], ["O", 0.4027, 0.4931, 0.1716], ["Nd", 0.0237, 0.3284, 0.0696], ["Al", 0.9711, 0.7031, 0.2259], ["Nd", 0.5761, 0.1799, 0.2245], ["Al", 0.9995, 0.2938, 0.591], ["Al", 0.1597, 0.9396, 0.9155], ["Al", 0.1888, 0.8196, 0.1539], ["O", 0.1515, 0.9486, 0.2219], ["O", 0.1161, 0.7303, 0.2588], ["N", 0.29, 0.0241, 0.9628], ["Nd", 0.7434, 0.3141, 0.5439], ["Al", 0.2024, 0.1493, 0.9194], ["O", 0.2143, 0.2446, 0.032], ["N", 0.1313, 0.3771, 0.5938], ["Nd", 0.7245, 0.8715, 0.7807], ["N", 0.7489, 0.0716, 0.1642], ["N", 0.7056, 0.0426, 0.8871], ["O", 0.4895, 0.8303, 0.3469], ["O", 0.5471, 0.5522, 0.3876], ["Al", 0.0344, 0.7153, 0.9723], ["Nd", 0.8832, 0.1386, 0.8059], ["O", 0.5241, 0.652, 0.6095], ["O", 0.009, 0.1553, 0.6499], ["O", 0.6656, 0.3207, 0.3385], ["Nd", 0.7618, 0.4902, 0.3039], ["O", 0.5974, 0.7879, 0.097], ["O", 0.3367, 0.2579, 0.4502], ["Nd", 0.4951, 0.6692, 0.2191], ["Nd", 0.9753, 0.9818, 0.1186], ["O", 0.8528, 0.3688, 0.1735], ["O", 0.1775, 0.7052, 0.5638], ["O", 0.2866, 0.5121, 0.7745], ["O", 0.917, 0.4439, 0.914], ["N", 0.8698, 0.8187, 0.1981]]}, "structure_after_r2scan": {"lattice_angstrom": [[11.495, 0.465, 0.288], [0.465, 12.158, 0.245], [0.288, 0.245, 11.413]], "sites_fractional": [["O", 0.383, 0.871, 0.495], ["Al", 0.7052, 0.1313, 0.0243], ["Nd", 0.19, 0.8814, 0.4255], ["O", 0.5818, 0.4514, 0.8677], ["Al", 0.4473, 0.9495, 0.3597], ["Nd", 0.9101, 0.0086, 0.5352], ["O", 0.6391, 0.2455, 0.7172], ["Al", 0.5449, 0.3626, 0.7598], ["O", 0.9223, 0.7862, 0.912], ["O", 0.5197, 0.8296, 0.8323], ["Nd", 0.7166, 0.9016, 0.2391], ["O", 0.3065, 0.0469, 0.3773], ["N", 0.1825, 0.8992, 0.7558], ["O", 0.3783, 0.2558, 0.21], ["Nd", 0.5123, 0.652, 0.9187], ["Nd", 0.0219, 0.4567, 0.7689], ["O", 0.8905, 0.9614, 0.7258], ["O", 0.524, 0.427, 0.6144], ["Nd", 0.0262, 0.7855, 0.7111], ["O", 0.9635, 0.6038, 0.6424], ["O", 0.0226, 0.6394, 0.0946], ["Nd", 0.8586, 0.7398, 0.4581], ["O", 0.1699, 0.2379, 0.7992], ["Nd", 0.8116, 0.6692, 0.042], ["N", 0.7487, 0.9143, 0.444], ["O", 0.8225, 0.2117, 0.9615], ["O", 0.0983, 0.0612, 0.9397], ["O", 0.2311, 0.4668, 0.36], ["O", 0.0043, 0.833, 0.5083], ["O", 0.7146, 0.6571, 0.8757], ["Nd", 0.1317, 0.5669, 0.5091], ["Nd", 0.1389, 0.3038, 0.3768], ["Nd", 0.1402, 0.081, 0.6827], ["O", 0.5948, 0.2467, 0.0505], ["O", 0.0429, 0.1402, 0.2028], ["N", 0.907, 0.3209, 0.4262], ["O", 0.6245, 0.9904, 0.6519], ["Nd", 0.499, 0.0944, 0.7822], ["O", 0.1008, 0.0389, 0.4966], ["Nd", 0.5879, 0.8242, 0.5468], ["Nd", 0.4886, 0.9121, 0.0239], ["O", 0.2483, 0.4765, 0.9697], ["O", 0.8558, 0.3849, 0.6791], ["O", 0.1037, 0.6417, 0.8536], ["O", 0.4253, 0.2892, 0.8151], ["Nd", 0.4, 0.3415, 0.0218], ["Al", 0.6579, 0.0377, 0.5026], ["O", 0.7021, 0.5459, 0.1513], ["Nd", 0.8597, 0.1859, 0.2931], ["Nd", 0.2712, 0.0984, 0.1798], ["Al", 0.2397, 0.5622, 0.843], ["O", 0.3409, 0.115, 0.6366], ["Nd", 0.2912, 0.3224, 0.6568], ["Nd", 0.7261, 0.3932, 0.018], ["N", 0.522, 0.0599, 0.4319], ["Nd", 0.2074, 0.5315, 0.1646], ["O", 0.7553, 0.1408, 0.4874], ["O", 0.9857, 0.6098, 0.3491], ["Nd", 0.3395, 0.7842, 0.6838], ["Nd", 0.7544, 0.5749, 0.6916], ["N", 0.7179, 0.5409, 0.4813], ["N", 0.3953, 0.7526, 0.0971], ["O", 0.0762, 0.3993, 0.205], ["N", 0.1463, 0.8331, 0.0152], ["Nd", 0.4294, 0.4051, 0.3418], ["Al", 0.5575, 0.556, 0.5284], ["O", 0.7671, 0.7594, 0.6446], ["O", 0.4625, 0.002, 0.2033], ["Al", 0.3768, 0.1208, 0.4837], ["O", 0.3539, 0.6435, 0.821], ["O", 0.4198, 0.4887, 0.1548], ["Nd", 0.0187, 0.3042, 0.0583], ["Al", 0.0185, 0.7071, 0.2319], ["Nd", 0.5611, 0.1682, 0.2496], ["Al", 0.9569, 0.3118, 0.5777], ["Al", 0.2015, 0.9378, 0.9072], ["Al", 0.2441, 0.8019, 0.1381], ["O", 0.1943, 0.926, 0.215], ["O", 0.1725, 0.7124, 0.2478], ["N", 0.3303, 0.0324, 0.9324], ["Nd", 0.7024, 0.3275, 0.5261], ["Al", 0.2172, 0.152, 0.9186], ["O", 0.2243, 0.2384, 0.0347], ["N", 0.1016, 0.3651, 0.5714], ["Nd", 0.7307, 0.8627, 0.8154], ["N", 0.7449, 0.08, 0.1732], ["N", 0.6603, 0.0391, 0.9105], ["O", 0.5476, 0.8241, 0.3381], ["O", 0.4698, 0.5737, 0.4076], ["Al", 0.0567, 0.7282, 0.9697], ["Nd", 0.807, 0.148, 0.7819], ["O", 0.546, 0.6571, 0.6352], ["O", 0.9553, 0.1752, 0.6425], ["O", 0.6186, 0.3141, 0.3494], ["Nd", 0.8489, 0.4761, 0.3102], ["O", 0.6514, 0.7867, 0.0891], ["O", 0.3365, 0.2642, 0.4607], ["Nd", 0.5291, 0.6637, 0.2285], ["Nd", 0.0087, 0.9688, 0.1143], ["O", 0.8444, 0.3334, 0.1735], ["O", 0.2002, 0.7221, 0.5772], ["O", 0.217, 0.4946, 0.7137], ["O", 0.9106, 0.4427, 0.9451], ["N", 0.908, 0.8205, 0.222]]}, "run_times": ["r²SCAN and HSE06 on the channel's crystal in our DFT code (8 atoms): 296 s on 16 vCPUs (Intel Xeon).", "melt, quench and vibrations of the glass with PET-MAD, 6 runs (104 atoms): 889 to 1,628 s each on 4 vCPUs (Intel Xeon).", "r²SCAN relaxation of the glass in our DFT code, 6 runs (104 atoms): 188 to 490 s each on 16 vCPUs (AMD EPYC).", "levels of the glass in our DFT code, once with HSE06 and twice with dielectric-dependent PBE0, 6 runs (104 atoms): 251 to 477 s each on 16 vCPUs (AMD EPYC).", "melt and quench of the insulator on the channel with PET-MAD, 10 runs (264 atoms): 1,283 to 1,765 s each on 16 vCPUs (AMD EPYC).", "r²SCAN relaxation of the stack in our DFT code, 10 runs (264 atoms): 580 to 1,126 s each on 16 vCPUs (AMD EPYC, Intel Xeon)."]}